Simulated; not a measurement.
{"formula": "Na2IrO3", "space_group": "C2/m", "property": "relaxed structure and ground state", "method": {"name": "HSEsol", "program": "dft", "in_general": "The crystal is relaxed with density functional theory in a plane-wave PAW code, using HSEsol, a hybrid of PBEsol with a quarter of exact exchange at short range, with spin. DFT starts from a learned potential's guess (PET-MAD or PET-OMat) where that lies near the starting structure, and from the starting structure too where the guess goes far. A few collinear magnetic orders are tried wherever a moment survives, and the relaxation keeps the starting symmetry unless such an order lowers it. All this is at 0 K, for perfectly ordered crystals, without zero-point energy, spin–orbit coupling, a Hubbard U or long-range dispersion forces. Here r²SCAN relaxes each crystal first and searches its magnetic orders. HSEsol then relaxes it again on a coarser k-mesh, and its energy is corrected to the usual mesh by the change that r²SCAN shows between the two. In HSE06, where we tested it, that leaves an error of about 2 meV per atom in an insulator, and up to 20 in a metal. Where both functionals give a crystal no moments and a gap of over 0.15 eV, and r²SCAN shows that the coarser mesh displaces its structure, that is corrected in the same way.", "caveats": ["HSEsol keeps HSE06's screening length, which HSE06's authors chose partly by its agreement with 13 solids' measured band gaps, and this crystal may have been among them."]}, "caution": "Some of these results are doubtful; see the notes after them.", "structure": {"cell": {"a": 5.411, "b": 9.32, "c": 5.529, "beta": 109.35}, "sites": [["Na", "2a", 0, 0, 0], ["Na", "2d", 0, 0.5, 0.5], ["Na", "4g", 0, 0.3408, 0], ["Ir", "4h", 0, 0.1677, 0.5], ["O", "4i", 0.2036, 0, 0.7053], ["O", "8j", 0.2482, 0.1846, 0.2959]], "relaxed_in": "HSEsol", "starting_structure": "a calculated one from the Materials Project", "before_relaxation": {"space_group": "C2/m", "cell": {"a": 5.477, "b": 9.47, "c": 5.533, "beta": 109.67}, "sites": [["Na", "2a", 0, 0, 0], ["Na", "2d", 0, 0.5, 0.5], ["Na", "4g", 0, 0.3405, 0], ["Ir", "4h", 0, 0.1669, 0.5], ["O", "4i", 0.204, 0, 0.709], ["O", "8j", 0.2453, 0.1843, 0.2928]]}}, "values": {"volume_Å3_per_atom": 10.96, "density_g_per_cm3": 7.23, "formation_energy_eV_per_atom": -1.275, "band_gap_eV": 0.94, "magnetic_order": "ferromagnetic", "net_spin_moment_μB_per_formula_unit": 1.0, "largest_atomic_spin_moment_μB": 0.47}, "notes_on_the_results": {"notes": ["Relaxed Na₂IrO₃: space group C2/m, 12 atoms in the primitive cell, 10.96 Å³ per atom, 7.23 g/cm³", "Neighbours: Na1 has 6 O (2 at 2.25 and 4 at 2.45 Å) [NaO₆ octahedron, angles 79 to 101°]. Na2 has 6 O at 2.25 Å [NaO₆ octahedron, angles 80 to 100°]. Na3 has 6 O (2 at 2.27, 2 at 2.39 and 2 at 2.46 Å) [NaO₆ octahedron, angles 78 to 103°]. Ir has 6 O (2 at 2.00 and 4 at 2.03 Å) [IrO₆ octahedron, angles 79 to 95°]. O1 has 2 Ir at 2.03 Å (101° apart) and 4 Na (2 at 2.25 and 2 at 2.39 Å). O2 has 2 Ir at 2.00 and 2.03 Å (101° apart) and 4 Na at 2.25 to 2.46 Å. The shortest Na–Na distance is 2.97 Å, Na–Ir 3.10 Å and Ir–Ir 3.11 Å.", "Formation energy: −1.275 eV per atom, from bcc Na (space group Im-3m), fcc Ir (space group Fm-3m) and O₂ molecules.", "Magnetism: ferromagnetic, with a net moment of 1.00 μB per formula unit (μ₀M = 0.177 T). The moments within atomic spheres, whose radii are about 0.4 of each atom's shortest bond and so grow with it, are Ir 0.47; O1 0.13 and 0.02; O2 0.13 and 0.03 μB. r²SCAN's lowest order has no gap, so the orders were also searched in r²SCAN with a U, and its best with opposed spins was then relaxed in HSEsol too. In HSEsol that lies 4.1 meV per Ir above parallel spins. r²SCAN favours opposed spins, so an order that wasn't run in HSEsol may lie lower than either. So that difference isn't given as the energy between orders. In r²SCAN itself, the best order with opposed spins lies 0.9 meV per Ir below parallel spins.", "This order strains the crystal by up to 0.5% and shifts atoms by up to 0.06 Å, which is averaged out in the structure above. Before that averaging, Ir has 6 O at 1.96 to 2.06 Å.", "HSEsol began from r²SCAN's result, and ran on a coarser k-mesh. r²SCAN makes this crystal a metal, unlike HSEsol, so it can't correct the energy for that mesh, which may leave it off by a few meV per atom.", "r²SCAN had relaxed the crystal to 11.26 Å³ per atom.", "Band gap (HSEsol): 0.94 eV on the run's own k-mesh. The search for edges between its points didn't find this state of the orbitals again, so the gap may be smaller."], "on_the_method": {"caveats": ["The search for edges between its points didn't find this state of the orbitals again, so the gap may be smaller."]}}, "run_times": {"this_calculation": ["r²SCAN single point, 10 runs (12 atoms): from 7 s (135 k-points, light settings) to 68 s (810 k-points, spin-polarised) on 4 vCPUs, summing to 3.8 min.", "r²SCAN single point, 21 runs (spin-polarised): from 5 s (24 atoms, 81 k-points, light settings) to 76 s (24 atoms, 360 k-points) on 16 vCPUs (AMD EPYC), summing to 5.2 min.", "r²SCAN relaxation (12 atoms, 288 k-points, spin-polarised, 6 steps): 4 s on one H100 GPU.", "r²SCAN+U single point, 15 runs: from 6 s (12 atoms, 100 k-points, light settings) to 24 s (12 atoms, 84 k-points, spin-polarised) on 4 vCPUs (AMD EPYC), summing to 3.0 min.", "r²SCAN+U single point, 14 runs (spin-polarised): from 5 s (24 atoms, 48 k-points, light settings) to 18 s (24 atoms, 144 k-points) on 16 vCPUs (AMD EPYC), summing to 2.3 min.", "r²SCAN+U search for the lowest filling of the orbitals, 2 runs (spin-polarised, light settings): 19 s (24 atoms, 12 k-points) and 2.1 min (12 atoms, 3×3×3 k-mesh) on 4 vCPUs (AMD EPYC).", "HSEsol single point, 6 runs (24 atoms, 72 k-points, spin-polarised): 3.8 to 23 min each on 32 vCPUs, summing to 81 min.", "HSEsol single point, 2 runs (12 atoms, 144 k-points, spin-polarised): 2.3 to 3.1 min each on 16 vCPUs (AMD EPYC).", "PBEsol+U single point, 23 runs (spin-polarised): from 4 s (12 atoms, 3×3×3 k-mesh) to 13 s (24 atoms, 12 k-points) on 4 vCPUs, summing to 2.9 min.", "PBEsol+U search for the lowest filling of the orbitals, 5 runs (spin-polarised, light settings): from 26 s (12 atoms, 3×3×3 k-mesh) to 4.5 min (24 atoms, 12 k-points) on 4 vCPUs, summing to 12 min.", "PBEsol+U single point (24 atoms, 12 k-points, spin-polarised): 18 s on 4 vCPUs (AMD EPYC).", "PBEsol+U single point (24 atoms, 12 k-points, spin-polarised): 17 s on 16 vCPUs (AMD EPYC).", "HSEsol relaxation, 3 runs (24 atoms, 72 k-points, spin-polarised): from 17 min (6 steps) to 97 min (9 steps) on 32 vCPUs, summing to 2.2 h.", "HSEsol relaxation (12 atoms, 144 k-points, spin-polarised, 6 steps): 7.1 min on 16 vCPUs (AMD EPYC).", "r²SCAN single point with band energies, 5 runs (12 atoms, 9×9×9 k-mesh, spin-polarised): from 15 s (bands at 25 k-points) to 26 s (bands at 868 k-points) on 16 vCPUs (AMD EPYC), summing to 88 s.", "HSEsol single point with band energies, 3 runs (12 atoms, 5×5×5 k-mesh, spin-polarised): from 2.9 min (bands at 9 k-points) to 4.5 min (bands at 8 k-points) on 16 vCPUs (AMD EPYC), summing to 11 min.", "Together these used 124 vCPU-hours and 4 s of an H100."]}}